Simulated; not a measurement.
{"formula": "Cu3VTe3Se", "space_group": "R3m", "property": "Seebeck coefficient against doping and temperature", "of": {"carriers": "electrons"}, "method": {"name": "Boltzmann equation at a constant relaxation time, on HSE06's bands with spin–orbit coupling, as our own script fitted them to its levels and r²SCAN's", "program": "The DFT code and BoltzTraP2 26.3.1", "known_error": "In our tests on 16 doped crystals with gaps under 1 eV in r²SCAN, it missed 66 measured coefficients by 20 μV/K in the median, and nine in ten by under 70."}, "notes": ["BoltzTraP2 interpolated the bands from 199 k-points that symmetry leaves distinct, and misses further points near the edges by about 3 meV.", "Each mass is that of one parabolic band with as many electrons and the same conductivity or Seebeck coefficient. Those are of the electrons alone, and count the undoped crystal's own among them.", "The values without an axis are for grains of all orientations side by side.", "While one sign of carrier conducts, the coefficient depends on how the relaxation time changes with energy, and not on its length. The second set of values has scattering in proportion to the density of states, which in doped crystals missed measurements by more, nearly always falling short, and sometimes had the wrong sign.", "Doping only moves the Fermi level in the static crystal's bands, which is crude at 10²¹ per cm³. Phonon drag and polarons are left out, and whether the crystal can be so doped or so heated isn't calculated.", "The remaining notes are on the crystal's structure and ground state.", "r²SCAN puts Cu's and Ag's filled d levels too high, so such a compound's gap is typically 0.6 to 1.1 eV too narrow, and can close."], "caution": "Some of these results are doubtful; see the notes after them.", "structure": {"cell": {"a": 8.174, "c": 10.265}, "sites": [["Cu", "9b", 0.1638, 0.8362, 0], ["V", "3a", 0, 0, 0.1662], ["Te", "9b", 0.1704, 0.8296, 0.2496], ["Se", "3a", 0, 0, 0.9379]], "relaxed_in": "r²SCAN", "starting_structure": "a calculated one from the Materials Project"}, "values": {"net_doping_per_cm3": [1e+18, 1e+19, 1e+20, 1e+21], "seebeck_coefficient_microvolt_per_K": {"300 K": [-620, -423, -241, -113], "600 K": [-753, -555, -360, -181], "900 K": [-410, -606, -414, -223]}, "seebeck_coefficient_with_scattering_by_density_of_states_microvolt_per_K": {"300 K": [-516, -320, -138, -11], "600 K": [-645, -450, -256, -92], "900 K": [488, -430, -328, -149]}, "seebeck_coefficient_by_axis_microvolt_per_K": {"a": {"300 K": [-626, -429, -246, -112], "600 K": [-752, -554, -359, -178], "900 K": [-447, -602, -410, -218]}, "c": {"300 K": [-594, -397, -218, -116], "600 K": [-757, -559, -366, -198], "900 K": [-264, -621, -434, -246]}}, "conductivity_over_relaxation_time_1e18_per_ohm_m_s": {"300 K": [0.026, 0.26, 2.4, 17], "600 K": [0.016, 0.16, 1.5, 13], "900 K": [0.017, 0.12, 1.1, 10]}, "conductivity_over_relaxation_time_by_axis_1e18_per_ohm_m_s": {"a": {"300 K": [0.031, 0.31, 3.0, 22], "600 K": [0.02, 0.2, 1.9, 16], "900 K": [0.02, 0.14, 1.4, 13]}, "c": {"300 K": [0.014, 0.14, 1.2, 7.5], "600 K": [0.0078, 0.078, 0.76, 6.3], "900 K": [0.01, 0.062, 0.61, 5.7]}}, "undoped_seebeck_coefficient_microvolt_per_K": {"600 K": 471, "900 K": 362}, "undoped_seebeck_coefficient_with_scattering_by_density_of_states_microvolt_per_K": {"600 K": 845, "900 K": 556}, "undoped_seebeck_coefficient_by_axis_microvolt_per_K": {"a": {"600 K": 423, "900 K": 321}, "c": {"600 K": 625, "900 K": 477}}, "undoped_conductivity_over_relaxation_time_1e18_per_ohm_m_s": {"600 K": 0.00033, "900 K": 0.018}, "undoped_conductivity_over_relaxation_time_by_axis_1e18_per_ohm_m_s": {"a": {"600 K": 0.00038, "900 K": 0.02}, "c": {"600 K": 0.00024, "900 K": 0.014}}, "undoped_carriers_of_each_sign_per_cm3": {"600 K": 4700000000000000.0, "900 K": 3.1e+17}, "fermi_level_above_the_conduction_band_bottom_eV": {"300 K": [-0.11, -0.05, 0.01, 0.1], "600 K": [-0.32, -0.2, -0.08, 0.06], "900 K": [-0.54, -0.37, -0.19, 0.0]}, "conductivity_mass_in_electron_masses": {"300 K": [1.1, 1.1, 1.2, 1.6], "600 K": [1.8, 1.8, 1.8, 2.2], "900 K": [2.4, 2.4, 2.5, 2.7]}, "seebeck_mass_in_electron_masses": {"300 K": [2.7, 2.7, 2.9, 4.2], "600 K": [3.7, 3.7, 3.8, 4.1], "900 K": [3.9, 3.9, 3.9, 3.9]}, "highest_power_factor_over_relaxation_time_1e10_W_per_m_K2_s": {"300 K": 22, "600 K": 42, "900 K": 52}, "doping_at_that_power_factor_per_cm3": {"300 K": 8e+20, "600 K": 1e+21, "900 K": 1e+21}, "seebeck_coefficient_at_that_power_factor_microvolt_per_K": {"300 K": -122, "600 K": -181, "900 K": -223}, "gap_of_these_bands_eV": 1.03}, "ground_state": {"method": "r²SCAN", "program": "dft", "energy_above_hull_meV_per_atom": 2, "magnetic_order": "none"}, "notes_on_the_results": {"notes": ["The bands are r²SCAN's, corrected by a fit to HSE06's own levels at 60 k-points. Near the edges the fit misses a point that is left out of it by about 28 meV, on average.", "The bands have a gap of 1.03 eV, against a gap of 0.61 eV in r²SCAN with spin–orbit coupling.", "Within 0.3 eV of their bottom, the conduction bands have minima at the zone-boundary point k = (0, 0.5, 1) (3 valleys), at the zone-boundary point k = (0.5, 0, 0.5) (3 valleys, 0.10 eV higher), at a point near k = (0.35, 0.33, 0.02) (6 valleys, in one spin–orbit branch, 0.18 eV higher), at Γ (one valley, 0.23 eV higher) and further off at other points. Here k is in the reciprocal axes of the conventional cell. Near the conduction band's bottom the fit misses one of HSE06's own levels by 118 meV, so a valley there may be only the fit's, and the electrons' masses and coefficients may be well off. Valleys with a barrier of under 15 meV between them count as one. Where the coupling parts the spins, a valley that is named for a point may lie beside it.", "The undoped crystal's own electrons and holes change the coefficient by 10 μV/K or more up to 10¹⁸ per cm³ at 900 K, and the second set's often at heavier doping and lower temperature too. Those values hang on the gap, and on giving electrons and holes the same relaxation time.", "The undoped values hang on the gap, and the coefficient above all on the assumption that electrons and holes have the same relaxation time. At 600 K they hold only for a perfect crystal, since a real one's defects can outnumber so few carriers. At 600 K the coefficient can be tens of μV/K off, since the sums count no state over 18 kT from the Fermi level. At 300 K the gap is too wide for the sums to give them.", "The highest power factor is sought among the dopings of 10¹⁷ to 10²¹ per cm³ that give the coefficient the carriers' own sign, and leave the Fermi level within 0.5 eV of the gap. At 600 and 900 K it is still rising at one of those limits."]}, "run_times": {"this_property": ["r²SCAN+SOC single point with band energies, 7 runs (8 atoms, 108 k-points): from 15 s (bands at 6 k-points) to 46 s (bands at 79 k-points) on 16 vCPUs (Intel Xeon), summing to 3.4 min.", "Gaussian-process model of a hybrid's correction to the bands, 5 runs: 1 to 3 s each on 4 vCPUs (AMD EPYC), summing to 9 s.", "HSE06+SOC single point with band energies, 4 runs (8 atoms, 3×3×3 k-mesh, light settings): from 5.5 min to 8.3 min (both of those: bands at 12 k-points) on 16 vCPUs (Intel Xeon), summing to 30 min.", "BoltzTraP2, band interpolation and Boltzmann transport (8 atoms, 16 bands, 199 irreducible k-points): 8 s on 4 vCPUs (AMD EPYC).", "BoltzTraP2, band interpolation and search for valleys (8 atoms, 16 bands, 199 irreducible k-points): 4 s on 4 vCPUs (AMD EPYC).", "Together these used 8.9 vCPU-hours."]}}